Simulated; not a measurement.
{"formula": "PaSc2Co2", "space_group": "Immm", "property": "electric field gradients and quadrupole couplings", "method": {"name": "r²SCAN", "program": "dft", "known_error": "In our tests on 74 crystals, 83 quadrupole couplings of various elements lay typically 10% from the measured ones, and within 25% four times in five, though small ones can be far off."}, "notes": ["The gradients are for atoms at rest. Vzz is the tensor's principal value of largest size. A coupling is the size of eQVzz/h, for the isotope's tabulated quadrupole moment Q (Stone, IAEA, INDC(NDS)-0833, 2021).", "Spin–orbit coupling is left out, which can move the gradients at and beside Pa. In our tests it moved some heavy elements' by next to nothing, and Bi's in Bi₂Se₃ by over half.", "The remaining notes are on the crystal's structure and ground state.", "Few compounds of Pa have been made, so a missing competing phase is likelier than usual.", "DFT can miss strong correlation in the 5f bands of protactinium, so the real states at the Fermi level may be quite different."], "caution": "Some of these results are doubtful; see the notes after them.", "structure": {"cell": {"a": 3.472, "b": 5.843, "c": 8.947}, "sites": [["Pa", "2a", 0, 0, 0], ["Sc", "4j", 0.5, 0, 0.3079], ["Co", "4h", 0, 0.2124, 0.5]], "relaxed_in": "r²SCAN", "starting_structure": "a guess, made by putting other elements into another crystal's structure, and relaxing or resizing it with learned potentials"}, "values": {"sites": {"Pa": {"Vzz_1e21_V_per_m2": null}, "Sc": {"Vzz_1e21_V_per_m2": -1.7, "asymmetry": 0.11, "Vzz_axis": "along a", "isotope": "45Sc", "quadrupole_coupling_size_MHz": 9.07, "highest_NQR_line_MHz": 1.94}, "Co": {"Vzz_1e21_V_per_m2": 4.6, "asymmetry": 0.97, "isotope": "59Co", "quadrupole_coupling_size_MHz": 46.7, "highest_NQR_line_MHz": 9.0}}}, "ground_state": {"method": "r²SCAN", "program": "dft", "energy_above_hull_meV_per_atom": 0, "magnetic_order": "none"}, "notes_on_the_results": {"notes": ["In 10²¹ V/m², Vzz comes out as −37.1 (asymmetry 0.34) at Pa. That isn't given as a value, since the f shell may be partly filled, and this calculation can't be relied on for which of its orbitals are filled.", "At Co, a coarser mesh of k-points may change the gradient by up to a quarter, or by 0.04 × 10²¹ V/m² where it is small.", "Where the asymmetry is near 1, Vzz's sign and axis say little."]}, "run_times": {"this_property": ["r²SCAN single point with electric field gradients (5 atoms, 4,608 k-points): 64 s on 16 vCPUs (Intel Xeon).", "r²SCAN single point with electric field gradients (5 atoms, 2,160 k-points): 96 s on 4 vCPUs (Intel Xeon).", "Together these used 23 vCPU-minutes."]}}